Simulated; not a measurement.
{"formula": "LaHf4N6", "space_group": "Cmcm", "property": "plasma frequency and Fermi velocity", "method": {"name": "r²SCAN", "program": "The DFT code and BoltzTraP2 26.3.1", "known_error": "In our tests on 28 metals, its plasma frequencies missed the measured ones by 13% in the median and were mostly too high, most of all in the magnets Fe and FeSn, at 1.7 and 2.6 times the measured."}, "notes": ["BoltzTraP2 interpolated the bands from 170 irreducible k-points. The sums over the Fermi surface are at 300 K, without spin–orbit coupling. The plasma frequency is Drude's, unscreened. All electrons are taken to have one mean free path λ, which isn't calculated. Correlations that make electrons heavier are left out."], "values": {"plasma_frequency_eV": 3.0, "rms_fermi_velocity_1e5_m_per_s": 6.71, "resistivity_times_mean_free_path_1e-16_ohm_m2": 39.8, "lowest_plasma_frequency_eV": 1.59, "highest_plasma_frequency_eV": 4.49, "resistivity_times_mean_free_path_along_best_axis_1e-16_ohm_m2": 18.9, "resistivity_times_mean_free_path_along_worst_axis_1e-16_ohm_m2": 98.7}, "structure": {"cell": {"a": 3.218, "b": 10.665, "c": 16.536}, "sites": [["La", "4c", 0, 0.1507, 0.25], ["Hf", "8f", 0, 0.1047, 0.6349], ["Hf", "8f", 0, 0.3694, 0.5464], ["N", "4a", 0, 0, 0], ["N", "4c", 0, 0.8251, 0.25], ["N", "8f", 0, 0.2699, 0.0813], ["N", "8f", 0, 0.4683, 0.653]], "relaxed_in": "r²SCAN", "starting_structure": "a calculated one from the Alexandria database"}, "ground_state": {"method": "r²SCAN", "program": "dft", "energy_above_hull_meV_per_atom": 0, "magnetic_order": "none"}, "notes_on_the_results": {"notes": ["The plasma frequency is 4.49 eV along a, 2.07 along b and 1.59 along c, with a root mean square of 3.00. On their own k-mesh, these sums have 0.099 states per eV and atom at the Fermi level.", "The resistivity times λ is 18.9 × 10⁻¹⁶ Ω m² along a, 81.5 along b and 98.7 along c, with a harmonic mean of 39.8."]}, "run_times": {"this_property": ["r²SCAN single point with band energies, 3 runs (22 atoms, 160 k-points): from 30 s (bands at 72 k-points) to 1.8 min (bands at 320 k-points) on 16 vCPUs (Intel Xeon), summing to 3.0 min.", "BoltzTraP2, band interpolation and Boltzmann transport, 2 runs (22 atoms, 5 bands): 4 s (72 irreducible k-points) and 4 s (170 irreducible k-points) on 4 vCPUs (AMD EPYC).", "Together these used 49 vCPU-minutes."]}}